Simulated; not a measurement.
{"formula": "Cs2Hg2NiBr8", "space_group": "C2/m", "property": "refractive index and optical absorption", "method": {"name": "r²SCAN+U+rVV10 by independent particles, moved to HSE06's gap, without excitons, local fields, phonons or spin–orbit coupling", "program": "dft", "known_error": "We have no test on magnets, and in our tests on 54 other crystals with direct gaps over 1.2 eV, it missed the refractive index measured below the gap by 3% on average."}, "notes": ["Those differ slightly, which adds to the error of any difference between the runs, and can by itself fail a check.", "In a magnet one shift for all transitions is crude, and those within an ion's own shell, which colour many such crystals, are missing. Its magnetic order, with its orbitals, has less symmetry than the given structure, and so adds to any difference between polarisations. Domains, or warmth, would average that part out. If p, d or f levels of Hg form a band edge, spin–orbit coupling mixes them, which can brighten a weak or forbidden transition, though not one that parity forbids, and can shrink the spread between polarisations.", "The onsets share the error of HSE06's gap. In our tests on 44 magnetic insulators of 3d metals, HSE06 missed the measured gap, mostly an edge of absorption, by 0.7 eV on average, and was usually too wide.", "The remaining notes are on the crystal's structure and ground state.", "In our tests on five chlorides and bromides, the gap in r²SCAN with a U was up to 1.5 eV too narrow.", "r²SCAN+U+rVV10 can choose the wrong magnetic order, or give one to a crystal that really has none."], "values": {"refractive_index_at_long_wavelengths": 1.92, "electronic_permittivity": 3.7, "refractive_index_at_589_nm": 1.98, "refractive_index_at_589_nm_by_polarisation": {"along b": 1.9, "at 18° from c": 1.92, "at 35° from a": 2.14}, "birefringence_at_long_wavelengths": 0.212, "birefringence_at_589_nm": 0.239, "abbe_number": 19, "onset_of_direct_absorption_at_1_per_μm_eV": 3.38, "onset_above_band_gap_eV": 0.42, "onset_of_direct_absorption_at_10_per_μm_eV": 3.85, "direct_absorption_at_589_nm_per_μm": 0, "efficiency_of_an_ideal_solar_cell_0.5_μm_thick_by_direct_absorption_percent": 1.8}, "structure": {"cell": {"a": 12.358, "b": 7.45, "c": 9.814, "beta": 107.48}, "sites": [["Cs", "4i", 0.4063, 0, 0.185], ["Hg", "4i", 0.135, 0, 0.3741], ["Ni", "2a", 0, 0, 0], ["Br", "4i", 0.0764, 0, 0.7249], ["Br", "4i", 0.3367, 0, 0.5181], ["Br", "8j", 0.1381, 0.2344, 0.1266]], "relaxed_in": "r²SCAN+U+rVV10 (U = 2.4 eV on Ni)", "starting_structure": "a calculated one, made by putting other elements into a structure from the Materials Project or the Crystallography Open Database and relaxing it with the learned potential PET-OMat"}, "ground_state": {"method": "r²SCAN+U+rVV10", "program": "dft", "energy_above_hull_meV_per_atom": 49, "magnetic_order": "antiferromagnetic"}, "notes_on_the_results": {"notes": ["Every transition is moved up by 0.84 eV, which makes the least direct gap 2.96 eV, as in HSE06. That is also its band gap.", "The transition across r²SCAN+U+rVV10's least direct gap is forbidden or nearly so: its Kane energy 2|p|²/m is under 0.01 eV. The first transition at that point whose mean Kane energy is 1 eV or more lies 0.87 eV higher.", "Direct absorption that is under 1 per μm, but can still matter in a thick piece, begins at the least direct gap of 2.96 eV.", "Some polarisation reaches 1 per μm at 3.36 eV, and at 3.54 eV all of them do, a spread of 0.17 eV. The first polarisation lies at 3° from b and the last at 45° from a, 67° apart. In between, the strongest absorption falls back to 1.8 per μm, at 3.52 eV.", "Up to 10 eV, the mean ε₂, smoothed by 0.1 eV, has peaks of 1.4 at 4.3 eV, 1.8 at 5.6 eV, 4.9 at 6.5 eV and 4.9 at 7.6 eV.", "The mean indices, the absorption, its onsets and the efficiency are from n and k averaged over the three principal polarisations, whose permittivities are the eigenvalues of the complex tensor. The electronic permittivity is the mean of those eigenvalues in the static limit, and so needn't be the mean index squared.", "Sunlight (AM1.5G) offers 2.1 mA/cm² above the band gap of 2.96 eV, of which a film 500 nm thick on a mirror, with no reflection at its front, absorbs 0.8. With only the radiative loss of a perfect absorber with that gap, a film's efficiency would be 1.8%."]}, "run_times": {"this_property": ["HSE06 single point with band energies (26 atoms, 8 k-points, bands at 4 k-points, spin-polarised): 74 s on 32 vCPUs (Intel Xeon).", "PBEsol+U single point (26 atoms, 4 k-points, spin-polarised): 33 s on 4 vCPUs (Intel Xeon).", "PBEsol+U single point (26 atoms, 4 k-points, spin-polarised): 31 s on 16 vCPUs (Intel Xeon).", "HSE06 single point with band energies, 2 runs (26 atoms, 8 k-points, bands at 4 k-points, spin-polarised): 19 to 39 min each on 32 vCPUs (Intel Xeon).", "PBEsol+U search for the lowest filling of the orbitals (26 atoms, 4 k-points, spin-polarised, light settings): 31 s on 4 vCPUs (Intel Xeon).", "r²SCAN+U+rVV10 single point with independent-particle optics, 2 runs (26 atoms, 60 k-points, spin-polarised): 2.3 min (1 k-point for the optics, 61 empty bands) and 1.7 h (158 empty bands, k·p interpolation between the k-points) on 16 vCPUs (Intel Xeon).", "Together these used 59 vCPU-hours."]}}